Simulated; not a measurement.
{"formula": "K3Na(SeO4)2", "space_group": "C2/c", "property": "orbital make-up of the electronic states", "method": {"name": "r²SCAN, with Löwdin's projections of the states", "program": "our DFT code", "known_error": "In our tests on 61 crystals, our DFT code and VASP agreed within 0.05 eV on a centre and 1 point on a share nine times in ten, but another choice of orbitals often changes a share by 10 to 60% of itself, and typically moves a centre by 0.1 eV, or by 0.3 for an early metal's d and 0.7 for a metal's p."}, "notes": ["Our DFT code projects the states on free atoms' orbitals, made orthogonal by Löwdin's method, and our own script averages over energy, so counts and shares are approximate.", "A shell's centre is the mean energy of the middle 80% of its filled states, over all its element's atoms, and its marks are the means around their 10% and 90% points. Its count includes its share of the bonds, so a formally empty shell has one too.", "What a shell has below the lowest energy that is counted, as in the 2s bands of N, O and F, is left out, so its count can be short.", "Energies are from the valence-band top, and states are counted down to −12 eV, or −17 for K 3p. A shell may have gaps between its marks, so its centre is a mean and needn't be a level. Weight in a distant band can pull a mark far out, and the centre too.", "The shares of the highest filled and the lowest empty state are means over any states that are degenerate with them. Those within 0.3 eV can differ, since a flatter band nearby can outweigh that state.", "These states are calculated without spin–orbit coupling, which would split Se 4p.", "The remaining notes are on the crystal's structure and ground state.", "The gap in r²SCAN is typically 20 to 30% too narrow, by our tests."], "caution": "Some of these results are doubtful; see the notes after them.", "values": {"filled_shells": {"K 3p": {"electrons_per_atom": 6.0, "centre_eV": -10.81, "lower_mark_eV": -10.9, "upper_mark_eV": -10.6}, "Se 4p": {"electrons_per_atom": 1.4, "centre_eV": -4.8, "lower_mark_eV": -5.1, "upper_mark_eV": -3.9}, "O 2p": {"electrons_per_atom": 5.0, "centre_eV": -1.69, "lower_mark_eV": -5.2, "upper_mark_eV": -0.2}}, "shares_within_0.3_eV_of_the_valence_band_top_percent": {"O 2p": 99, "the rest": 1}, "shares_within_0.3_eV_of_the_conduction_band_bottom_percent": {"O 2p": 28, "the rest": 72}, "shares_of_the_highest_filled_state_percent": {"O 2p": 99, "the rest": 1}, "shares_of_the_lowest_empty_state_percent": {"O 2p": 25, "the rest": 75}}, "structure": {"cell": {"a": 10.098, "b": 5.859, "c": 15.001, "beta": 89.83}, "sites": [["K", "4e", 0, 0.0499, 0.25], ["K", "8f", 0.1714, 0.4793, 0.587], ["Na", "4a", 0, 0, 0], ["Se", "8f", 0.1633, 0.4853, 0.8636], ["O", "8f", 0.0837, 0.2452, 0.8845], ["O", "8f", 0.0853, 0.3046, 0.4158], ["O", "8f", 0.1708, 0.4567, 0.2574], ["O", "8f", 0.1865, 0.0327, 0.0933]], "relaxed_in": "r²SCAN", "starting_structure": "a measured one from the Crystallography Open Database"}, "ground_state": {"method": "r²SCAN", "program": "our DFT code", "energy_above_hull_meV_per_atom": 0, "magnetic_order": "none"}, "notes_on_the_results": {"notes": ["The highest energy at which K 3p holds most of the states is −10.63 eV, and the next band begins 1.55 eV above that.", "The rest of the states lies in shells that aren't named, such as most elements' outer s, or in no orbital, as between the atoms. At the conduction-band bottom it is so large that the named shells are a poor description. Most metals' empty p shells aren't projected on, so their neighbours' counts and shares take in part of that weight."]}, "run_times": {"this_property": ["Our DFT code, r²SCAN single point with density of states (28 atoms, 75 k-points, 484-point k-mesh for the density of states): 46 s on 16 vCPUs (AMD EPYC)."]}}